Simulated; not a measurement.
{"formula": "LiFe(SO4)F", "space_group": "P-1", "property": "effective masses", "method": {"name": "r²SCAN+U without spin–orbit coupling or phonons, as the bare bands' conductivity masses, averaged over each edge's carriers at 300 K", "program": "The DFT code and BoltzTraP2 26.3.1"}, "notes": ["A carrier's mass is the harmonic mean over directions.", "The distance to the next band is the least at one k-point, among the states within 0.1 eV of the edge.", "The moments are held in their order, which a real crystal may have lost at 300 K. Another order, even of nearly the same energy, can halve or double a heavy mass.", "Values are capped at 50 mₑ. A heavier mass is only rough, and the interpolation's noise can make it far too light.", "These masses can depend strongly on the U, and with the same U two codes differed by a quarter in one of our tests. Real carriers in such a crystal may hop as small polarons, which are left out.", "The remaining notes are on the crystal's structure and ground state.", "In our tests on oxides, the gap in r²SCAN with a U missed measured ones by 0.5 eV on average, and was about as often too wide as too narrow.", "r²SCAN+U can choose the wrong magnetic order, or give one to a crystal that really has none."], "caution": "Some of these results are doubtful; see the notes after them.", "structure": {"cell": {"a": 5.164, "b": 5.507, "c": 7.243, "alpha": 105.97, "beta": 106.98, "gamma": 99.2}, "sites": [["Li", "2i", 0.2816, 0.6418, 0.3021], ["Fe", "1a", 0, 0, 0], ["Fe", "1b", 0, 0, 0.5], ["S", "2i", 0.3202, 0.6411, 0.7486], ["O", "2i", 0.0815, 0.6437, 0.8236], ["O", "2i", 0.2898, 0.7794, 0.597], ["O", "2i", 0.3195, 0.3659, 0.6451], ["O", "2i", 0.4124, 0.2381, 0.0802], ["F", "2i", 0.1205, 0.9054, 0.2528]], "relaxed_in": "r²SCAN+U (U = 2.5 eV on Fe)", "starting_structure": "a calculated one from the Materials Project"}, "values": {"electron_mass_mₑ": "over 50", "electron_masses_by_direction_mₑ": {"at 11° from c": "over 50", "at 11° from the normal to the ac plane": "over 50", "at 15° from the normal to the bc plane": "over 50"}, "electron_density_of_states_mass_mₑ": 28, "effective_density_of_conduction_states_at_300_K_per_cm3": 3.8e+21, "distance_to_the_next_conduction_band_of_its_spin_eV": 0.19, "hole_mass_mₑ": "over 50", "hole_masses_by_direction_mₑ": {"along a": 42, "at 20° from [111]": "over 50", "at 9° from [01−1]": "over 50"}, "hole_density_of_states_mass_mₑ": 25, "effective_density_of_valence_states_at_300_K_per_cm3": 3.1e+21, "distance_to_the_next_valence_band_of_its_spin_eV": 0.05}, "ground_state": {"method": "r²SCAN+U", "program": "dft", "energy_above_hull_meV_per_atom": 9, "magnetic_order": "antiferromagnetic"}, "notes_on_the_results": {"notes": ["Electrons: 300 mₑ at 11° from c, 810 at 11° from the normal to the ac plane and 2600 at 15° from the normal to the bc plane, with a harmonic mean of 610. Their density-of-states mass, with all bands and valleys, is 28.4 mₑ. At the edge's own wavevector, the next band of its spin lies 0.19 eV higher. Among the states within 0.1 eV of the edge, that vertical distance is no smaller.", "Holes: 42.4 mₑ along a, 1500 at 20° from [111] and 3000 at 9° from [01−1], with a harmonic mean of 120. Their density-of-states mass, with all bands and valleys, is 24.9 mₑ. At the edge's own wavevector, the next band of its spin lies 0.08 eV lower. Among the states within 0.1 eV of the edge, that vertical distance falls to about 0.05 eV.", "The magnetic cell is twice as large as the crystal's primitive cell. That folds the bands, so the next band can be the same one, brought from another wavevector."], "on_the_method": {"known_error": "We have no test on magnets or on bands as narrow as its electrons' and holes', whose masses depend strongly on the functional and the U, and whose real carriers often hop as small polarons."}}, "run_times": {"this_property": ["r²SCAN+U single point with band energies, 4 runs (32 atoms, 120 k-points, spin-polarised): from 49 s (bands at 40 k-points) to 1.8 min (bands at 320 k-points) on 16 vCPUs (AMD EPYC), summing to 5.3 min.", "BoltzTraP2, band interpolation and Boltzmann transport (32 atoms, 12 bands, 86 irreducible k-points): 4 s on 4 vCPUs (AMD EPYC).", "Together these used 85 vCPU-minutes."]}}